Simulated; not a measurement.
{"formula": "Nb4Ru4Ir5", "space_group": "I4/m", "property": "Mössbauer parameters", "of": {"nucleus": "193Ir"}, "method": {"name": "r²SCAN", "program": "dft", "known_error": "These runs use's own PAW data, which differ from the ground state's."}, "notes": ["Spin–orbit coupling is left out, which can move the gradients at and beside Ir. In our tests it moved some heavy elements' by next to nothing, and Bi's in Bi₂Se₃ by over half."], "caution": "Some of these results are doubtful; see the notes after them.", "values": {"sites": {"Ir1": {"isomer_shift_mm_per_s": 0.77, "quadrupole_splitting_mm_per_s": 0.29, "Vzz_1e21_V_per_m2": 1.86, "asymmetry": 0, "Vzz_axis": "along c"}, "Ir2": {"isomer_shift_mm_per_s": 1.02, "quadrupole_splitting_mm_per_s": 1.0, "Vzz_1e21_V_per_m2": 6.46, "asymmetry": 0.21, "Vzz_axis": "at right angles to c (along its bonds to Ir and Ru)"}}, "mean_isomer_shift_mm_per_s": 0.97}, "structure": {"cell": {"a": 10.039, "c": 3.89}, "sites": [["Nb", "8h", 0.1367, 0.2307, 0], ["Ru", "8h", 0.0768, 0.6057, 0], ["Ir", "2a", 0, 0, 0], ["Ir", "8h", 0.3081, 0.4569, 0]], "relaxed_in": "r²SCAN", "starting_structure": "a calculated one from the Alexandria database"}, "ground_state": {"method": "r²SCAN", "program": "dft", "energy_above_hull_meV_per_atom": 84, "magnetic_order": "none"}, "notes_on_the_results": {"notes": ["The parameters are for atoms at rest. Velocities are for the γ ray of 73 keV. The splitting has the sign of eQVzz, for the ground level's tabulated quadrupole moment Q of +751 mb (Stone, IAEA, INDC(NDS)-0833, 2021). A site's number counts its element's sites in the structure's order.", "At Ir1, a coarser mesh of k-points changes the quadrupole splitting by 0.02 mm/s.", "By Löwdin's projections in the DFT code, Ir1's d orbitals hold 7.91 electrons, and dxy + dx²−y² − (dxz + dyz)/2 − dz² is +0.05, with z along the axis of Vzz; Ir2's d orbitals hold 7.88 electrons, and dxy + dx²−y² − (dxz + dyz)/2 − dz² is +0.04, with z along the axis of Vzz. These counts move charge from anions to cations, so they compare only between sites with like neighbours, and to about 0.03 electron. A positive imbalance makes Vzz more positive, but uneven p orbitals, which aren't counted, often outweigh it.", "The isomer shift is against Ir metal, from the density at the nucleus by a straight line that is fitted to the measured shifts of 7 sites. So few sites make the known error itself unsure, and five of them are complex ions, which we calculated in salts of our own choice."]}, "run_times": {"this_property": ["r²SCAN single point with electric field gradients (13 atoms, 1,029 k-points): 3.4 min on 4 vCPUs (Intel Xeon).", "r²SCAN single point with electric field gradients on a coarser k-mesh as a check (13 atoms, 648 k-points): 47 s on 4 vCPUs (Intel Xeon).", "r²SCAN single point (13 atoms, 648 k-points): 11 s on 16 vCPUs (AMD EPYC).", "Together these used 20 vCPU-minutes."]}}